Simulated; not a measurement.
{"material": "Hf0.5Zr0.5O2 with Y on 9.38% of the cation sites and P on 9.38% of the cation sites, stress-free", "wanted": "its permittivity, stiffness and piezoelectric constants", "series": ["Hf0.5Zr0.5O2 with 3 X on cation sites and 3 P on cation sites, in a cell of 32 formula units, stress-free: the element X changes", "Hf0.5Zr0.5O2 with n Y on cation sites and n P on cation sites, in a cell of 32 formula units, stress-free: the number n changes", "Fluorite oxides with 3 Y on cation sites and 3 P on cation sites, in a cell of 32 formula units, stress-free: the host changes"], "method": "Plane-wave PAW DFT in our DFT code, at 0 K, in a neutral periodic cell of 32 formula units, Hf13Zr13Y3P3O64, with a smooth cutoff centred at 570 eV (510 in HSE06). Structures were searched with the learned potential PET-MAD, and relaxed on the forces of r²SCAN+rVV10. The cations are in one fixed quasi-random arrangement. The search for the tetragonal phase leans against forms in which Hf and Zr lose their eighth bond, so such a form can lie lower. The cell's edges are relaxed and its angles held, but for the monoclinic one. Values in r²SCAN, PBEsol, LDA and HSE06 are each relaxed again in that functional, on its own lattice. Gaps are between the last filled and the first empty level on four k-points that include Γ, after a search for lower electronic states. Optical permittivities and Born charges are by perturbation theory, on k-points that our DFT code refines. The ions' harmonic response, the stiffness and the Berry phases are by finite differences on the k-point (¼, ¼, ¼), and in HSE06 on those four points.", "definitions": "Permittivities are relative and at fixed strain, stiffnesses are at fixed field, and piezoelectric constants are the proper ones. All are those of one domain, with no part from moving walls, hopping defects or a change of phase. Axes 1, 2 and 3 are x, y and z, which lie along or near each cell's a, b and c. In the polar phase a is the long axis, and c points along the polarisation as counted from the fluorite structure. The tetragonal phase has a cell like the fluorite's, and its fourfold axis is that of its largest shift, which is usually a. d33f is along c, with the plane across it clamped. A mean is a third of the trace. The effective polar frequency is that at which one vibration with all the Born charges' strength would give the ions' part of the permittivity. The shifts are means along axis 3, for a field or a strain along it, and linearity is tested only there. Coordinations are Hoppe's effective ones.", "known_errors": ["Mean errors of r²SCAN+rVV10 against measurements at room temperature, with marks that were set beforehand: monoclinic and polar fluorites' static permittivity, 17% on 4 values (mark 25%); bulk yttria-stabilised zirconia's static permittivity, 21% on 4 values (mark 20%) and 44% on 1 change with doping, which misses; doped tetragonal and cubic films' static permittivity, 41% on 6 values (mark 25%), which misses; yttria-stabilised zirconia's optical permittivity, 9% on 1 value (mark 10%).", "For HfO2 and its alloys alone, the sizes were off by these amounts: static permittivity −31 to +145% (8 values).", "For ZrO2 and its alloys alone, the sizes were off by these amounts: static permittivity −11 to +27% (6 values); optical permittivity +9% (1 value).", "Laboratories differ by up to about half on these permittivities. Stiffnesses, piezoelectric constants, strained films and uncompensated vacancies weren't checked against measurements.", "Against denser k-meshes, in one or two doped cells, the semilocal permittivities, stiffnesses and e33 moved by 0.2% at most, and the shears' e by under 2%, but the one k-point splits tetragonal HfO2's two equal principal values by up to 6%.", "In 16 polar cells VASP, along our DFT code's patterns of shifts, differed on average by 2.9% in the ions' part of ε33, 3.7% in e33 and 0.6% in C33.", "In 3 doped hafnias, the standard deviation between two or three quasi-random arrangements was 0 to 2% in the monoclinic phase's mean static permittivity, 1 to 5% in the polar one's, 18 to 39% in the tetragonal one's and 7 to 43% in e33.", "In 5 doped zirconias, the standard deviation between two or three quasi-random arrangements was 0 to 1% in the monoclinic phase's mean static permittivity, 1 to 10% in the polar one's, 2 to 7% in the tetragonal one's and 3 to 32% in e33."], "doubts": ["Some of these results are doubtful; see the notes after them."], "phases": {"polar orthorhombic (Pca2₁)": {"not_found": "It relaxed to a structure nearer to the tetragonal phase. It ended 0.46 Å rms from the pure tetragonal phase, with 11 atoms over 0.7 Å from its sites, and 50% of the way to the polar phase."}, "tetragonal (P4₂/nmc)": {"mean_static_permittivity": {"r²SCAN+rVV10": 31.7, "r²SCAN": 34.2, "PBEsol": 34.9, "LDA": 31.6, "HSE06": 36.1}, "static_permittivity's_principal_values": {"r²SCAN+rVV10": [23.0, 29.9, 42.4], "r²SCAN": [24.2, 30.9, 47.6], "PBEsol": [24.9, 32.1, 47.6], "LDA": [23.1, 29.8, 42.1], "HSE06": [25.4, 30.0, 52.9]}, "mean_optical_permittivity": {"r²SCAN+rVV10": 4.61, "r²SCAN": 4.58, "PBEsol": 5.01, "LDA": 5.02, "HSE06": 4.3}, "Hill_bulk_and_shear_moduli_GPa": {"r²SCAN+rVV10": [183, 30]}, "gap_eV": {"r²SCAN+rVV10": 4.46, "r²SCAN": 4.47, "PBEsol": 3.96, "LDA": 3.97, "HSE06": 5.68}, "lattice_constants_A": {"r²SCAN+rVV10": [5.126, 5.185, 5.08], "r²SCAN": [5.142, 5.202, 5.094], "PBEsol": [5.121, 5.174, 5.075], "LDA": [5.075, 5.122, 5.033], "HSE06": [5.138, 5.192, 5.086]}, "share_of_Hf_and_Zr_with_eight_bonds_of_those_that_vacancies_allow": {"r²SCAN+rVV10": 0.69, "r²SCAN": 0.65, "PBEsol": 0.73, "LDA": 0.81, "HSE06": 0.65}, "what_explains_them_in_r²SCAN+rVV10": {"volume_per_cation_site_A3": 33.75, "density_g_per_cm3": 7.517, "by_element": {"Y": {"coordination": 7.0, "bond_A": 2.285, "bader_charge_e": 2.27, "mean_born_charge_e": 4.01, "shift_against_O_pm_per_MV_per_cm": 1.09}, "Hf": {"coordination": 6.1, "bond_A": 2.111, "bader_charge_e": 2.73, "mean_born_charge_e": 5.22, "shift_against_O_pm_per_MV_per_cm": 1.27}, "Zr": {"coordination": 6.1, "bond_A": 2.124, "bader_charge_e": 2.69, "mean_born_charge_e": 5.32, "shift_against_O_pm_per_MV_per_cm": 1.61}, "P": {"coordination": 4.0, "bond_A": 1.564, "bader_charge_e": 3.87, "mean_born_charge_e": 4.06, "shift_against_O_pm_per_MV_per_cm": -0.48}, "O": {"coordination": 2.8, "bond_A": 2.018, "bader_charge_e": -1.39, "mean_born_charge_e": -2.52}}, "largest_shear_stress_that_the_held_shape_leaves_GPa": 1.2, "anions'_mean_tetragonal_shift_along_a_b_c_A": [0.15, 0.29, 0.07], "effective_polar_frequency_per_cm": 246, "ions'_part_of_the_permittivity_33": {"linear": 29.1, "between fields of ±1 MV/cm": 29.1}}}, "monoclinic (P2₁/c)": {"mean_static_permittivity": {"r²SCAN+rVV10": 18.6, "PBEsol": 19.2, "LDA": 19.1}, "static_permittivity's_principal_values": {"r²SCAN+rVV10": [16.5, 17.7, 21.6], "PBEsol": [17.2, 18.2, 22.1], "LDA": [16.3, 17.6, 23.2]}, "mean_optical_permittivity": {"r²SCAN+rVV10": 4.49, "PBEsol": 4.87, "LDA": 4.92}, "Hill_bulk_and_shear_moduli_GPa": {"r²SCAN+rVV10": [168, 69]}, "gap_eV": {"r²SCAN+rVV10": 4.09, "PBEsol": 3.63, "LDA": 3.64}, "lattice_constants_A": {"r²SCAN+rVV10": [5.363, 5.122, 5.165], "PBEsol": [5.353, 5.122, 5.167], "LDA": [5.272, 5.044, 5.137]}, "no_value": {"r²SCAN": "It distorted past our own limits for counting it as that phase. It ended 0.29 Å rms from the pure monoclinic phase, with 5 atoms over 0.7 Å from its sites, and 27% of the way to the Pbcn phase.", "HSE06": "It distorted past our own limits for counting it as that phase. It ended 0.29 Å rms from the pure monoclinic phase, with 6 atoms over 0.7 Å from its sites, and 27% of the way to the Pbcn phase."}, "what_explains_them_in_r²SCAN+rVV10": {"angles_deg": [90.0, 90.0, 99.1], "volume_per_cation_site_A3": 35.02, "density_g_per_cm3": 7.246, "by_element": {"Y": {"coordination": 6.3, "bond_A": 2.235, "bader_charge_e": 2.24, "mean_born_charge_e": 3.93, "shift_against_O_pm_per_MV_per_cm": 0.51}, "Hf": {"coordination": 6.1, "bond_A": 2.104, "bader_charge_e": 2.71, "mean_born_charge_e": 5.08, "shift_against_O_pm_per_MV_per_cm": 0.59}, "Zr": {"coordination": 6.5, "bond_A": 2.13, "bader_charge_e": 2.68, "mean_born_charge_e": 5.23, "shift_against_O_pm_per_MV_per_cm": 0.57}, "P": {"coordination": 4.5, "bond_A": 1.632, "bader_charge_e": 3.78, "mean_born_charge_e": 4.54, "shift_against_O_pm_per_MV_per_cm": 0.22}, "O": {"coordination": 2.8, "bond_A": 2.021, "bader_charge_e": -1.38, "mean_born_charge_e": -2.49}}, "largest_shear_stress_that_the_held_shape_leaves_GPa": 3.3, "effective_polar_frequency_per_cm": 338, "ions'_part_of_the_permittivity_33": {"linear": 13.6, "between fields of ±1 MV/cm": 13.6}}}}, "changes": {"from": "Hf0.5Zr0.5O2, stress-free", "the tetragonal phase's mean static permittivity": {"r²SCAN+rVV10": -28.5, "r²SCAN": -43.1, "PBEsol": -28.5, "LDA": -14.6, "HSE06": -26.8, "methods_agree_on_the_sign": "yes"}, "the monoclinic phase's mean static permittivity": {"r²SCAN+rVV10": 0.1, "PBEsol": -0.2, "LDA": 0.6, "methods_agree_on_the_sign": "too close to tell"}}, "r²SCAN+rVV10_structure_of_the_tetragonal_phase": {"cell_A": [[10.251, 0.0, 0.0], [0.0, 10.37, 0.0], [0.0, 0.0, 10.161]], "fractional_positions": {"Y": "0.0058 0.9972 0.9961; 0.5058 0.2478 0.2511; 0.5090 0.4996 0.5053", "Hf": "0.9730 0.9931 0.5140; 0.9954 0.2479 0.7464; 0.0165 0.5054 0.4984; 0.9943 0.7650 0.2464; 0.2646 0.2575 0.4959; 0.2188 0.7737 0.4910; 0.4993 0.2445 0.7471; 0.4901 0.4899 0.9957; 0.4930 0.7537 0.2514; 0.7436 0.0055 0.7640; 0.7443 0.2468 0.0073; 0.7736 0.2605 0.4880; 0.7630 0.7610 0.0104", "Zr": "0.0089 0.2483 0.2472; 0.9923 0.4995 0.9933; 0.9980 0.7416 0.7567; 0.2529 0.0057 0.2469; 0.2379 0.0069 0.7401; 0.2376 0.2440 0.0034; 0.2504 0.4936 0.7492; 0.2635 0.7421 0.0003; 0.5022 0.0030 0.0003; 0.4829 0.9933 0.5123; 0.7450 0.0011 0.2643; 0.7518 0.4874 0.7500; 0.7385 0.7450 0.5042", "P": "0.2557 0.5086 0.2443; 0.5070 0.7344 0.7662; 0.7577 0.5077 0.2434", "O": "0.1268 0.1077 0.1295; 0.1522 0.1707 0.3609; 0.1033 0.1113 0.6246; 0.1300 0.1449 0.8683; 0.0879 0.3483 0.0901; 0.1603 0.4293 0.3317; 0.1292 0.3671 0.5942; 0.1098 0.3920 0.8462; 0.1755 0.5932 0.1460; 0.0824 0.6649 0.3909; 0.1671 0.6176 0.6190; 0.1028 0.6394 0.8904; 0.1342 0.8468 0.1341; 0.1186 0.9159 0.3824; 0.0924 0.8625 0.6247; 0.1609 0.8806 0.8745; 0.3698 0.1443 0.1161; 0.3874 0.0927 0.3725; 0.3625 0.1444 0.6234; 0.3820 0.0825 0.8618; 0.3434 0.4179 0.1567; 0.4048 0.3463 0.4046; 0.3789 0.3879 0.6506; 0.3792 0.3363 0.9012; 0.4319 0.6561 0.0974; 0.3391 0.5941 0.3383; 0.4271 0.6436 0.6763; 0.3325 0.5752 0.9050; 0.3741 0.8951 0.1112; 0.3602 0.8466 0.3646; 0.3383 0.8947 0.6075; 0.4168 0.8185 0.8553; 0.6281 0.0956 0.1285; 0.6512 0.1533 0.3815; 0.5972 0.0775 0.6509; 0.6252 0.1545 0.8805; 0.5975 0.3488 0.0868; 0.6727 0.4200 0.3342; 0.6315 0.3313 0.6074; 0.6026 0.4079 0.8445; 0.6762 0.5889 0.1429; 0.5861 0.6674 0.3955; 0.6783 0.5862 0.6049; 0.5954 0.6568 0.8669; 0.6344 0.8439 0.1527; 0.6282 0.9057 0.4079; 0.5938 0.8188 0.6739; 0.6582 0.9106 0.9148; 0.8711 0.1586 0.1276; 0.8953 0.1043 0.3679; 0.8586 0.1413 0.6187; 0.8757 0.1178 0.8624; 0.8507 0.4215 0.1580; 0.9262 0.3540 0.3989; 0.8886 0.3924 0.6395; 0.8675 0.3618 0.8970; 0.9246 0.6622 0.0950; 0.8380 0.5981 0.3369; 0.9134 0.6471 0.6003; 0.8509 0.6118 0.8677; 0.8687 0.8957 0.1321; 0.8715 0.8518 0.3816; 0.8350 0.8939 0.6238; 0.8878 0.8552 0.8729"}}, "notes_on_the_results": {"doubts": ["In r²SCAN+rVV10, r²SCAN, PBEsol and HSE06 the tetragonal cell has distorted with the cell's own period, and only 65 to 73% of the Hf and Zr that could have eight bonds keep them. That can halve its permittivity.", "Of two searches for the stress-free monoclinic phase, before any neutral vacancy was added, the less distorted cell was kept, which lay 18% of the way to another phase or variant. The other, at 31%, was 34 meV per formula unit lower in r²SCAN+rVV10."]}, "run_times": ["one phase's search with PET-MAD, and its r²SCAN+rVV10 relaxations in our DFT code, 6 runs (96 atoms): 508 to 816 s each on 8 vCPUs (AMD EPYC, Intel Xeon).", "r²SCAN+rVV10 relaxations and responses to fields and strains, for 2 phases, in our DFT code (96 atoms): 3,718 s on 16 vCPUs (Intel Xeon).", "the phases relaxed again in r²SCAN, in our DFT code, with steps from PET-MAD (96 atoms): 214 s on 8 vCPUs (Intel Xeon).", "r²SCAN relaxations and responses to fields and strains, for 1 phase, in our DFT code (96 atoms): 620 s on 16 vCPUs (Intel Xeon).", "the phases relaxed again in PBEsol, in our DFT code, with steps from PET-MAD (96 atoms): 124 s on 8 vCPUs (AMD EPYC).", "PBEsol relaxations and responses to fields and strains, for 2 phases, in our DFT code (96 atoms): 641 s on 16 vCPUs (Intel Xeon).", "the phases relaxed again in LDA, in our DFT code, with steps from PET-MAD (96 atoms): 578 s on 8 vCPUs (Intel Xeon).", "LDA relaxations and responses to fields and strains, for 2 phases, in our DFT code (96 atoms): 576 s on 16 vCPUs (AMD EPYC).", "HSE06 relaxations and responses to fields and strains, for 2 phases, in our DFT code (96 atoms): 9,045 s on 16 vCPUs (AMD EPYC)."]}